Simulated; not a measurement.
{"title": "A matched pair for the selective deposition of Ru: Ru(EtCp)₂, with SiMe₂(nBu)(NMe₂) as the inhibitor, on Ru(0001) and on Si₃N₄", "precursor": "Ru(EtCp)₂ [bis(ethylcyclopentadienyl)ruthenium]", "inhibitor": "SiMe₂(nBu)(NMe₂) [butyl(dimethylamino)dimethylsilane]", "co-reactant": "H₂ [hydrogen]", "series": ["Selective deposition: Ru(EtCp)₂ [bis(ethylcyclopentadienyl)ruthenium], after each inhibitor, on two surfaces. The first is bare Ru(0001), and the second is amorphous Si₃N₄ with 4.3 NH₂ and 4.3 NH per nm²"], "method": "Plane-wave PAW DFT, on periodic slabs. Learned potentials quenched any glass and proposed the poses and paths, and r²SCAN+rVV10 refined the lowest, so it gives the structures, bond lengths and charges. The other functionals' energies are single points on those structures, with hybrids only where the slab has a gap. A lower pose or path may exist, and only a few sorts of first reaction were searched. On a layer those were up to three sorts at what is left of the surface, and one attack on the inhibitor.", "known_errors": "Such calculations failed our test of whether they predict a measured selectivity. A kinetic rule, which we fixed beforehand, turned their energies into a call of growth on one surface, on the other, or with no selectivity. It was right for 22 of 50 published cases (44%), where always saying “no selectivity” is right for 25. Of the 25 selective cases it got 6 and had 3 backwards, and it called 9 of the other 25 selective. Where all the functionals agreed it was right for 19 of 38. On 24 further cases it got 11, as does that same guess. This tests the slabs, the energies and that rule together, and says nothing of any one energy's accuracy. The simpler comparisons of rates that are given here weren't tested themselves, and neither they nor the methods' agreement should be read as a forecast of whether or where a film grows. Each surface is one small, ideal patch, which is taken to stay as it is. A rate is that of the most reactive site that was found, however scarce, so a face with few such sites can seem as reactive as one with many. Steps, grain boundaries, dirt, later reactions, the precursor's decomposition in the gas and the growth of nuclei are left out, so a ratio of first steps' rates isn't a film's selectivity. This method's transition states missed our check against measurements: r²SCAN+rVV10 put 18 of 19, mostly of small molecules on silicon and metals, lower against the gas than experiments do, and was off by 0.38 eV on average (76% of their mean size, or 3.7 decades in a rate at 250 °C), and rev-vdW-DF2 by 0.30 eV (59%). A second check judged r²SCAN+rVV10's mean errors by pass marks that we fixed beforehand. Its measurements are mostly of small molecules, and its desorptions mostly of weakly bound ones, near 200 K. The 55 free-energy barriers to desorption from metals were 22% off, mostly too high, which passes, but is no better than guessing one value for all (rev-vdW-DF2 was 30% off, mostly too low, and misses). Without Au and Ag r²SCAN+rVV10's error is 32%, which would miss. The 31 on bare oxides and graphite were 18% off, which passes (rev-vdW-DF2 was 29% off, and misses). The 20 prefactors of desorption were 1.5 decades off, mostly too high, which only just passes, but is no better than guessing one value for all. The 16 free-energy barriers to a first reaction on metals were 26% off, mostly too low, which misses (rev-vdW-DF2 was 26% off, mostly too low, and misses). The 14 free-energy barriers to a layer's decomposition on metals were 51% off, mostly too high, which misses, and is no better than guessing one value for all (rev-vdW-DF2 was 50% off, and misses). The worst was four times too high, in a perfect layer that left its fragments no free site, and 3 more layers gave no value. The 10 chances that a precursor reacts at a collision were 4.2 decades off, too high in 8, which misses, and is no better than guessing one value for all (rev-vdW-DF2 was 4.0 decades off, too high in 8, and misses). About half of those references are our estimates from the dose that saturates a face, whereas the calculation is for its best site. The 12 chances that H₂ or CH₄ reacts at a collision with a metal were 1.6 decades off, too high in 12, which passes (rev-vdW-DF2 was 1.0 decades off, too high in 10, and passes). The 43 full layers' densities were 27% off, which misses. On metals the outcome was right for 42 of 43 molecules that react on heating, and 18 of 27 that leave whole, which misses. Another 5 of its slowest cases hadn't ended. No rate was checked for a precursor of Mo, Ru or Hf, on a native oxide, or for any precursor on a layer. The Si₃N₄ slab isn't in its lowest form. The values here count from the slab as it was prepared, unless they say otherwise.", "definitions": "Energies are electronic ones, in eV, with no zero-point term. A binding energy, a top and a reaction energy count from the surface and the molecule apart, and are negative where they lie lower. A reaction's top is its highest saddle, or what stands in for one, and its products may lie higher still. Its barrier is that top above the whole molecule's bound state, as it's given. No barrier was searched between that state and the gas or a path's start, so the desorption barrier is taken as the binding's size. A reaction's values are those of the site where its path was followed, and its product may lie lower at another. A table of the fastest reaction's rates takes each method's own fastest at each temperature. But on a layer each reaction's way in from the gas was followed too, and gives the top where it's the harder step. A layer's loss counts from the intact layer, with any co-reactant apart. It's that of one of the better-held molecules, so a weaker one may go sooner, and the last ones later. A method that has no value for it is given r²SCAN+rVV10's in the fates. Those and the uptakes are a freshly dosed layer's, before any co-reactant. A star marks what is bound to the surface, and ·H a molecule or ligand that has taken up a hydrogen.", "rates": {"about": "Rates are by transition-state theory, from each named method's energies on r²SCAN+rVV10's structures, with a value for each temperature. The spread is the range of the methods' logarithms. rev-vdW-DF2 and optB88-vdW are close kin, so their agreement shows little. Gases are ideal, with their translation, rigid rotation, symmetry number and spin. Calculated vibrations are r²SCAN+rVV10's harmonic ones, of the whole molecule and of the surface's light atoms that it engages. A small imaginary one counts as real, and any under 50 cm⁻¹ is raised to that. Estimated vibrations come from a rule of ours, which turns a gas's rigid motions into soft vibrations and is fitted to calculated ones, so their prefactors are only typical ones. On 919 calculated states, most of them outside that fit, it misses the free energy's thermal part by 12% on average (about 13-fold in a rate at 280 °C), and by far more with bulky ligands, so it's shifted to match a like calculated state where there is one. For a bulky precursor that is bonded or reacting on an insulator's layer, that shift instead comes from fits of ours to how tightly its structure is held, made on about 4,000 calculated states. With each face left out in turn, they miss those states' thermal part by 5% on average (about threefold in a rate at 250 °C). They're less sure in the most crowded states, and at a top that is no saddle. On a conductor's layer the same fits are used, and are less sure, since they were made on insulators. They're corrected there by half of their mean miss on the clean face, for that precursor or else for others. Every site is taken to cover 0.2 nm², to match the calculated one, to ignore its neighbours and to trap each molecule that strikes it while it's empty. Desorption follows from that by detailed balance. “At once” marks a constant over kT/h, about 10¹³ s⁻¹, where this theory fails and no spread is given. A reaction's rate is how fast an unreacted site is converted for good, if that were its only reaction. A product can fall back until its by-product leaves, or until a further step uses it up, which is assumed to take a second. Only the time that a site spends unreacted is counted, so a rate can exceed that step's. A layer's group that leaves as a molecule counts as lost only once it's in the gas. An H atom that splits off an arriving molecule on a metal is assumed not to return. The rate includes the wait for a molecule, so it can't exceed the collisions, and methods that all reach that limit may still differ on the barrier. Tunnelling, other conformers and a weakly bound molecule's free gliding are left out, so the spread isn't the whole error. These are single steps on an ideal face, and not rates of growth.", "celsius": [150, 250, 350], "pressures_Pa": {"precursor": 10, "inhibitor": 100, "co-reactant": 100}}, "surfaces": {"Ru(0001)": {"is": "bare Ru(0001)", "work_function_eV": {"r²SCAN+rVV10": 5.15}}, "Si₃N₄": {"is": "amorphous Si₃N₄ with 4.3 NH₂ and 4.3 NH per nm²", "note": "This is one patch of 1.2 nm² of one glass, whose sites differ from each other and from other patches'. Its top has tetrahedra that share an edge, which may be unusually reactive.", "slab's_band_edges_from_the_vacuum_eV": {"r²SCAN+rVV10": {"highest_filled": -4.53, "lowest_empty": -0.76}, "HSE06-D3(BJ)": {"highest_filled": -5.15, "lowest_empty": -0.75}}}}, "precursor_on_the_clean_surfaces": {"Ru(0001)": {"doubts": ["Some of these results are doubtful; see the notes after them."], "whole_molecule": {"held_by": "3 bonds between its Ru and the face's Ru and 5 bonds between its C and the face's Ru", "shortest_distances_Å": {"its Ru to the face's Ru": 2.56, "its C to the face's Ru": 2.14}, "its_most_stretched_bond": "Ru–C, by 114%", "bader_charge_of_the_bound_molecule_e": -0.38, "binding_energy_eV": {"r²SCAN+rVV10": -3.15, "rev-vdW-DF2": -2.7, "optB88-vdW": -2.62, "spread": "0.53 eV (17%)"}, "vibrations": "calculated", "desorption": {"log10_prefactor_per_second_at_250_C": 18.1, "log10_rate_constant_per_second": {"r²SCAN+rVV10": [-20.3, -13.0, -8.0], "rev-vdW-DF2": [-15.0, -8.6, -4.3], "optB88-vdW": [-14.0, -7.9, -3.7], "spread": [6.3, 5.1, 4.3]}}}, "fastest_reaction_by_r²SCAN+rVV10_at_250_C": {"equation": "Ru(EtCp)₂ → C₁₄H₁₇Ru* + H*, by C–H scission", "doubts": ["Its top is the highest structure on the lowest way through all that DFT's search calculated, and may be no true saddle.", "Some of these results are doubtful; see the notes after them."], "sort": "scission of one of its C–H bonds", "lengths_at_its_top_Å": {"C–H, parting": 1.44}, "bader_charge_of_the_gas's_atoms_at_its_end_e": -0.59, "barrier_eV": {"r²SCAN+rVV10": 0.21, "rev-vdW-DF2": 0.18, "optB88-vdW": 0.22, "spread": "0.04 eV (19%)"}, "reaction_energy_eV": {"r²SCAN+rVV10": -3.94, "rev-vdW-DF2": -3.44, "optB88-vdW": -3.31, "spread": "0.63 eV (16%)"}, "vibrations": "calculated", "log10_prefactor_per_second_at_250_C": 13.0, "notes_on_the_results": {"doubts": ["An approximate top stands in for its transition state, so its rate is rough.", "On its path the molecule comes near its periodic image, so the values include that contact."]}}, "log10_rate_of_the_fastest_reaction_per_site_per_second": {"r²SCAN+rVV10": [4.2, 4.1, 4.1], "rev-vdW-DF2": [4.2, 4.1, 4.1], "optB88-vdW": [4.2, 4.1, 4.1], "spread": [0.0, 0.0, 0.0]}, "other_reactions": [{"equation": "Ru(EtCp)₂ → Ru(EtCp)* + EtCp*", "no_result": "DFT followed it, but its top, its product or its rate was unsound, so its values are left out. As calculated it wasn't clearly faster than those that are given, though it might be."}], "notes_on_the_results": {"doubts": ["The bound molecule comes within 2.3 Å of its periodic image, so its energy includes that contact.", "The bound molecule has a bond far longer than in the gas (Ru–C, by 114%), so it's only loosely called whole. Its binding, and the barriers that count from it, are those of a molecule that has already opened or partly come apart."]}}, "Si₃N₄": {"cell": "1.16 nm², 105 atoms before the gas, 1×1 k-points and 510 eV", "doubts": ["Some of these results are doubtful; see the notes after them."], "whole_molecule": {"held_by": "no bond or hydrogen bond, going by distances", "shortest_distances_Å": {"its H to the face's Si": 2.65}, "bader_charge_of_the_bound_molecule_e": -0.01, "binding_energy_eV": {"r²SCAN+rVV10": -0.91, "rev-vdW-DF2": -0.8, "optB88-vdW": -1.08, "HSE06-D3(BJ)": -1.05, "ωB97M-V": -1.04, "spread": "0.28 eV (31%)"}, "vibrations": "calculated", "desorption": {"log10_prefactor_per_second_at_250_C": 17.6, "log10_rate_constant_per_second": {"r²SCAN+rVV10": [8.0, 9.8, 11.0], "rev-vdW-DF2": [9.3, 10.9, 12.0], "optB88-vdW": [6.0, 8.2, 9.7], "HSE06-D3(BJ)": [6.3, 8.5, 9.9], "ωB97M-V": [6.5, 8.6, 10.0], "spread": [3.3, 2.7, 2.3]}}}, "fastest_reaction_by_r²SCAN+rVV10_at_250_C": {"equation": "N–H* + Ru(EtCp)₂ → N–Ru(EtCp)* + EtCpH", "doubts": ["Some of these results are doubtful; see the notes after them."], "sort": "exchange of its EtCp with the face's N–H", "lengths_at_its_top_Å": {"N–H, parting": 1.43, "H–C, forming": 1.29, "Ru–N, forming": 2.11}, "barrier_eV": {"r²SCAN+rVV10": 2.53, "rev-vdW-DF2": 2.42, "optB88-vdW": 2.37, "HSE06-D3(BJ)": 2.73, "ωB97M-V": 3.03, "spread": "0.66 eV (26%)"}, "reaction_energy_with_the_by_product_in_the_gas_eV": {"r²SCAN+rVV10": 1.74, "rev-vdW-DF2": 1.67, "optB88-vdW": 1.47, "HSE06-D3(BJ)": 1.69, "ωB97M-V": 1.82, "spread": "0.35 eV (20%)"}, "desorption_barrier_of_the_by_product_eV": {"r²SCAN+rVV10": 0.66, "rev-vdW-DF2": 0.56, "optB88-vdW": 0.74, "HSE06-D3(BJ)": 0.54, "ωB97M-V": 0.48, "spread": "0.26 eV (39%)"}, "vibrations": "calculated", "log10_prefactor_per_second_at_250_C": 12.3, "notes_on_the_results": {"doubts": ["A stretch of its way has no located saddle, and a higher one may lie there.", "A path with a saddle 0.18 eV lower was passed over, for its poorer product or its other stages."]}}, "log10_rate_of_the_fastest_reaction_per_site_per_second": {"r²SCAN+rVV10": [-20.0, -16.4, -14.0], "rev-vdW-DF2": [-20.1, -16.5, -14.1], "optB88-vdW": [-16.2, -13.4, -11.4], "HSE06-D3(BJ)": [-20.8, -17.1, -14.5], "ωB97M-V": [-24.4, -20.1, -17.0], "spread": [8.2, 6.7, 5.6]}, "notes_on_the_results": {"doubts": ["The bound molecule comes within 2.7 Å of its periodic image, so its energy includes that contact."]}}}, "inhibitor_on_the_clean_surfaces": {"Ru(0001)": {"doubts": ["Some of these results are doubtful; see the notes after them."], "whole_molecule": {"held_by": "1 bond between its N and the face's Ru", "shortest_distances_Å": {"its N to the face's Ru": 2.33}, "its_most_stretched_bond": "Si–N, by 5%", "bader_charge_of_the_bound_molecule_e": -0.02, "binding_energy_eV": {"r²SCAN+rVV10": -1.82, "rev-vdW-DF2": -1.41, "optB88-vdW": -1.52, "spread": "0.41 eV (23%)"}, "vibrations": "calculated", "desorption": {"log10_prefactor_per_second_at_250_C": 20.2, "log10_rate_constant_per_second": {"r²SCAN+rVV10": [-1.5, 2.7, 5.5], "rev-vdW-DF2": [3.5, 6.7, 8.9], "optB88-vdW": [2.1, 5.6, 7.9], "spread": [5.0, 4.0, 3.4]}}}, "fastest_reaction_by_r²SCAN+rVV10_at_250_C": {"equation": "SiMe₂(nBu)(NMe₂) → C₈H₂₀NSi* + H*, by C–H scission", "doubts": ["Some of these results are doubtful; see the notes after them."], "sort": "scission of one of its C–H bonds", "lengths_at_its_top_Å": {"C–H, parting": 1.45}, "bader_charge_of_the_gas's_atoms_at_its_end_e": -0.64, "barrier_eV": {"r²SCAN+rVV10": 0.28, "rev-vdW-DF2": 0.32, "optB88-vdW": 0.45, "spread": "0.17 eV (61%)"}, "top_eV": {"r²SCAN+rVV10": -1.54, "rev-vdW-DF2": -1.09, "optB88-vdW": -1.07, "spread": "0.47 eV (31%)"}, "reaction_energy_eV": {"r²SCAN+rVV10": -2.59, "rev-vdW-DF2": -2.1, "optB88-vdW": -2.04, "spread": "0.55 eV (21%)"}, "vibrations": "calculated", "log10_prefactor_per_second_at_250_C": 12.2, "notes_on_the_results": {"doubts": ["On its path the molecule comes near its periodic image, so the values include that contact.", "Its reaction energy is that of a lower form of the product, to which no way was calculated."]}}, "log10_rate_of_the_fastest_reaction_per_site_per_second": {"r²SCAN+rVV10": [5.3, 5.3, 5.2], "rev-vdW-DF2": [5.3, 5.3, 5.2], "optB88-vdW": [5.3, 5.3, 5.2], "spread": [0.0, 0.0, 0.0]}, "other_reactions": [{"equation": "SiMe₂(nBu)(NMe₂) → SiMe₂(nBu)* + NMe₂*", "doubts": ["Some of these results are doubtful; see the notes after them."], "r²SCAN+rVV10": {"top_eV": -0.75, "reaction_energy_eV": -2.39}, "notes_on_the_results": {"doubts": ["Another proposed path, which might be lower, came to nothing in DFT.", "On its path the molecule comes near its periodic image, so the values include that contact.", "Its reaction energy is that of a lower form of the product, to which no way was calculated."]}}], "notes_on_the_results": {"doubts": ["The bound molecule comes within 2.3 Å of its periodic image, so its energy includes that contact."]}}, "Si₃N₄": {"cell": "2.33 nm², 210 atoms before the gas, 1×1 k-points and 510 eV", "whole_molecule": {"held_by": "1 hydrogen bond between its N and the face's H", "shortest_distances_Å": {"its N to the face's H": 2.16}, "bader_charge_of_the_bound_molecule_e": 0.0, "binding_energy_eV": {"r²SCAN+rVV10": -0.87, "rev-vdW-DF2": -0.75, "optB88-vdW": -1.04, "HSE06-D3(BJ)": -0.92, "ωB97M-V": -0.97, "spread": "0.29 eV (33%)"}, "vibrations": "calculated", "desorption": {"log10_prefactor_per_second_at_250_C": 19.2, "log10_rate_constant_per_second": {"r²SCAN+rVV10": [10.2, 12.0, 13.1], "rev-vdW-DF2": [11.6, "at once", "at once"], "optB88-vdW": [8.1, 10.2, 11.7], "HSE06-D3(BJ)": [9.5, 11.4, 12.6], "ωB97M-V": [9.0, 11.0, 12.3], "spread": [3.5, null, null]}}}, "fastest_reaction_by_r²SCAN+rVV10_at_250_C": {"equation": "N–H* + SiMe₂(nBu)(NMe₂) → N–SiMe₂(nBu)* + HNMe₂", "sort": "exchange of its NMe₂ with the face's N–H", "lengths_at_its_top_Å": {"N–H, parting": 1.76, "H–N, forming": 1.05, "Si–N, forming": 2.42}, "barrier_eV": {"r²SCAN+rVV10": 1.38, "rev-vdW-DF2": 1.29, "optB88-vdW": 1.33, "HSE06-D3(BJ)": 1.34, "ωB97M-V": 1.42, "spread": "0.13 eV (9%)"}, "top_eV": {"r²SCAN+rVV10": 0.52, "rev-vdW-DF2": 0.54, "optB88-vdW": 0.29, "HSE06-D3(BJ)": 0.42, "ωB97M-V": 0.45, "spread": "0.25 eV (48%)"}, "reaction_energy_with_the_by_product_in_the_gas_eV": {"r²SCAN+rVV10": -0.59, "rev-vdW-DF2": -0.54, "optB88-vdW": -0.73, "HSE06-D3(BJ)": -0.76, "ωB97M-V": -0.67, "spread": "0.22 eV (37%)"}, "desorption_barrier_of_the_by_product_eV": {"r²SCAN+rVV10": 0.45, "rev-vdW-DF2": 0.4, "optB88-vdW": 0.52, "HSE06-D3(BJ)": 0.48, "ωB97M-V": 0.46, "spread": "0.12 eV (27%)"}, "vibrations": "calculated", "log10_prefactor_per_second_at_250_C": 11.3}, "log10_rate_of_the_fastest_reaction_per_site_per_second": {"r²SCAN+rVV10": [-10.2, -8.8, -7.8], "rev-vdW-DF2": [-10.5, -9.0, -8.0], "optB88-vdW": [-7.5, -6.6, -6.0], "HSE06-D3(BJ)": [-9.0, -7.8, -7.0], "ωB97M-V": [-9.4, -8.2, -7.3], "spread": [3.0, 2.4, 2.0]}}}, "inhibitor_layers": {"Ru(0001)": {"form": "a layer of SiC₈H₂₀N from SiMe₂(nBu)(NMe₂), held by C–Ru and N–Ru bonds (SiMe₂(nBu)(NMe₂) → SiC₈H₂₀N* + ½ H₂)", "molecules_in_the_cell": 3, "molecules_per_nm2": 1.9, "height_Å": 7.3, "bonds_to_the_face": {"C–Ru": {"for_each_molecule": 2.7, "mean_Å": 2.29}, "N–Ru": {"for_each_molecule": 1.0, "mean_Å": 2.35}}, "share_of_the_face_hidden_from_above": 0.91, "widest_opening_from_above_Å": 1.8, "widest_opening_with_one_missing_Å": 4.4, "energy_of_adding_the_first_eV": {"r²SCAN+rVV10": -1.97, "rev-vdW-DF2": -1.59, "optB88-vdW": -1.58, "spread": "0.39 eV (20%)"}, "loss_by_heat": {"equation": "C₈H₂₀NSi* → CH₂* + C₇H₁₈NSi*", "doubts": ["Only the scission of one of each molecule's Si–C bonds was searched. Its other bonds may part far sooner.", "Some of these results are doubtful; see the notes after them."], "top_eV": {"r²SCAN+rVV10": 0.27, "rev-vdW-DF2": 0.26, "optB88-vdW": 0.34, "spread": "0.08 eV (30%)"}, "reaction_energy_eV": {"r²SCAN+rVV10": -0.33, "rev-vdW-DF2": -0.25, "optB88-vdW": -0.1, "spread": "0.23 eV (70%)"}, "vibrations": "calculated and estimated", "log10_rate_of_crossing_its_top_per_molecule_per_second": {"r²SCAN+rVV10": [9.7, 10.2, 10.6], "rev-vdW-DF2": [9.8, 10.3, 10.7], "optB88-vdW": [8.8, 9.6, 10.1], "spread": [1.0, 0.7, 0.6]}, "notes_on_the_results": {"doubts": ["By r²SCAN+rVV10 at 250 °C its product mostly falls back, so its rate of crossing is an upper limit on its decomposing by this path.", "In C₈H₂₀NSi* → CH₂* + C₇H₁₈NSi* nothing was followed to the gas. Its products lie where the path ended, which may be far above their lowest places. So the molecule may decompose nearly as fast as it crosses that top."]}}}, "Si₃N₄": {"no_layer": "No layer was built, since by r²SCAN+rVV10 the whole molecule leaves within a second even at 100 °C, and no reaction that was found would leave a lasting product within an hour at 1 kPa and up to 400 °C."}}, "precursor_on_a_full_layer": {"Ru(0001)": {"note": "These take the layer as given, though r²SCAN+rVV10 doesn't show it to stay at 150 or 250 or 350 °C.", "cell": "1.57 nm², with 190 atoms in the slab and its layer, 2×2 k-points and a cutoff of 510 eV", "not_searched": ["The clean face's reaction Ru(EtCp)₂ → Ru(EtCp)* + EtCp* wasn't searched here.", "The products of an attack at the N that anchors the inhibitor, with a ligand going to the face's Ru didn't keep their bonds as DFT relaxed them."], "whole_molecule": {"held_by": "no bond or hydrogen bond, going by distances", "shortest_distances_Å": {"its H to an inhibitor's H": 2.09}, "height_of_its_Ru_above_the_undisturbed_layer's_highest_heavy_atom_Å": 0.4, "bader_charge_of_the_bound_molecule_e": 0.0, "binding_energy_eV": {"r²SCAN+rVV10": -0.79, "rev-vdW-DF2": -0.66, "optB88-vdW": -1.11, "spread": "0.45 eV (57%)"}, "vibrations": "estimated", "desorption": {"log10_prefactor_per_second_at_250_C": 18.2, "log10_rate_constant_per_second": {"r²SCAN+rVV10": [10.1, 11.7, 12.7], "rev-vdW-DF2": [11.7, 13.0, "at once"], "optB88-vdW": [6.4, 8.7, 10.2], "spread": [5.3, 4.3, null]}}}, "fastest_reaction_by_r²SCAN+rVV10_at_250_C": {"equation": "Ru(EtCp)₂ → C₁₄H₁₇Ru* + H*, by C–H scission", "doubts": ["Some of these results are doubtful; see the notes after them."], "sort": "scission of one of its C–H bonds", "lengths_at_its_top_Å": {"C–H, parting": 1.52}, "barrier_eV": {"r²SCAN+rVV10": 1.02, "rev-vdW-DF2": 1.21, "optB88-vdW": 1.4, "spread": "0.38 eV (37%)"}, "top_eV": {"r²SCAN+rVV10": 0.23, "rev-vdW-DF2": 0.56, "optB88-vdW": 0.3, "spread": "0.33 eV (143%)"}, "reaction_energy_eV": {"r²SCAN+rVV10": -0.48, "rev-vdW-DF2": -0.06, "optB88-vdW": -0.31, "spread": "0.42 eV (88%)"}, "vibrations": "estimated", "log10_prefactor_per_second_at_250_C": 12.1, "notes_on_the_results": {"doubts": ["By r²SCAN+rVV10 at 250 °C its H could return within a second, so its rate holds only if that H is carried off.", "Its saddle wasn't followed down to the reactants and the products.", "The search moved inhibitors by up to 4.1 Å across the face, and the energies include that. No barrier to those moves was calculated, so the layer may block more than this shows."]}}, "log10_rate_of_the_fastest_reaction_per_site_per_second": {"r²SCAN+rVV10": [-3.6, -3.4, -3.2], "rev-vdW-DF2": [-7.5, -6.5, -5.8], "optB88-vdW": [-4.4, -4.0, -3.7], "spread": [3.9, 3.1, 2.6]}}}, "comparison": {"about": "These are calculated steps on ideal slabs, and no forecast of whether or where a film grows, even where the methods agree. A rule that we built on such steps called 22 of 50 published cases of selective deposition rightly (44%), where always saying “no selectivity” gets 25. What follows comes from the same states as the rates above. The precursor's uptake is how often an empty site gains it for at least a second. Where the bound molecule stays that long, every collision is assumed to count, less any that a calculated saddle before that state turns back. Otherwise it's the collisions times the chance of its likeliest reaction that leaves its central atom there. It has a range where a product can fall back or carry that atom off, or where the whole molecule, if it ignored its neighbours, would fill most sites but leaves within a second, as the further step that uses that state up takes a second or no time. Where r²SCAN+rVV10 has a by-product leave within that second, its calculated exit is the further step, and gives no range. By our own criterion the inhibitor stays where a lone molecule takes the layer's form within 100 s at 100 Pa, and then can't return to the gas within a second. A form that loses an H to a metal, or an acidic one to a bare metallic nitride's N or a metal's adsorbed O (whose hop to the metal is assumed), stays instead unless it's over 0.2 eV uphill in free energy, with that H adsorbed or gone as H₂ at 0.1 Pa, and always where we lack the H's energy. The layer is then taken to be complete, unless heat removes one of its molecules, or takes one over the top of a scission on a metal (other than a β hydrogen's), within a second, which may only thin it, and the precursor then has no rate. Nor has it where a form that wouldn't last crosses such a top, or loses one of two fragments other than H, sooner than it returns to the gas. Otherwise, where no form stays the surface is taken to be clean, though a few molecules may still break there, and where only another form does, whose layer wasn't calculated, the precursor has no rate. A layer is full by our own cut-off on what a further molecule gains, and a missing molecule's site is as it was before the inhibitor came. Further bonds, cross-links and reactions of a molecule's leftover ligands are left out, and only a few sorts of loss were searched. A form that has given off a by-product is assumed not to return, though on a hydroxylated oxide it might, by taking a neighbouring OH's proton.", "the_inhibitor's_fate": {"Ru(0001)": {"note": "These leave out a possible way of decomposing, which wasn't searched.", "r²SCAN+rVV10": ["thins or decomposes", "thins or decomposes", "thins or decomposes"], "rev-vdW-DF2": ["thins or decomposes", "thins or decomposes", "thins or decomposes"], "optB88-vdW": ["thins or decomposes", "thins or decomposes", "thins or decomposes"]}, "Si₃N₄": {"r²SCAN+rVV10": ["reacts too slowly to stay", "reacts too slowly to stay", "reacts too slowly to stay"], "rev-vdW-DF2": ["reacts too slowly to stay", "reacts too slowly to stay", "reacts too slowly to stay"], "optB88-vdW": ["reacts too slowly to stay", "reacts too slowly to stay", "reacts too slowly to stay"], "HSE06-D3(BJ)": ["reacts too slowly to stay", "reacts too slowly to stay", "reacts too slowly to stay"], "ωB97M-V": ["reacts too slowly to stay", "reacts too slowly to stay", "reacts too slowly to stay"]}}, "log10_of_the_precursor's_uptake_on_Ru(0001)_over_that_on_Si₃N₄": {"without the inhibitor": {"r²SCAN+rVV10": [24.2, 20.6, 18.1], "rev-vdW-DF2": [24.3, 20.7, 18.2], "optB88-vdW": [20.4, 17.5, 15.5], "spread": [3.9, 3.2, 2.7]}}, "at_250_C": {"the inhibitor": "By r²SCAN+rVV10, on Ru(0001) the inhibitor thins or decomposes, and on Si₃N₄ it reacts too slowly to stay. On Ru(0001) heat breaks up a better-held molecule of the layer in very roughly 10^-10 s (C₈H₂₀NSi* → CH₂* + C₇H₁₈NSi*, -0.3 eV), though its fragments may rejoin. What that leaves can differ from the calculated gap.", "without the inhibitor": "By r²SCAN+rVV10, on Ru(0001) the precursor binds by 3.2 eV and stays, and is assumed to be taken up at every collision, which is an upper limit, as any barrier on its way in is left out. On Ru(0001) its bound state already has a bond far longer than in the gas, and so is partly reacted. On Si₃N₄ the precursor is taken up by reacting (N–H* + Ru(EtCp)₂ → N–Ru(EtCp)* + EtCpH), at under 10^-10 s⁻¹. On Si₃N₄ part of that reaction's way has no calculated top, so the rate may be too high. On Si₃N₄ that reaction may have an easier way than the one that is given, so the rate may be too low. Its calculated uptake is at least tenfold faster on Ru(0001) by all 3 methods."}}, "run_times": {"about": "Measured hours of all the calculations that this pair draws on, most of which other records share. A card is a GPU.", "programs": ["dft", "dft", "PET-MAD-S 1.6.0", "dft-python", "simple-dftd3 1.7"], "r²SCAN+rVV10": {"core_hours": 3182.03, "card_hours": 0.31}, "rev-vdW-DF2": {"core_hours": 240.02}, "optB88-vdW": {"core_hours": 251.44}, "HSE06-D3(BJ)": {"core_hours": 13.11, "card_hours": 0.04}, "ωB97M-V": {"core_hours": 79.62, "card_hours": 0.07}, "searches, and other runs": {"core_hours": 574.02, "card_hours": 0.19}}}